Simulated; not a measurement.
{"material": "amorphous Sb₅₁Ge₁₇Se₂₆Te₆", "family": "infrared chalcogenide glasses", "design": {"base": "Sb", "second": "Se", "second_percent": 26, "third": "Te", "third_percent": 6, "fourth": "Ge", "fourth_percent": 17}, "nominal_atomic_percent": {"Ge": 17.0, "Sb": 51.0, "Se": 26.0, "Te": 6.0}, "method": "One cell of this glass, which learned potentials quenched from the melt and DFT then relaxed. One cell's values scatter about the glass's. The melts were cooled under a load, which was chosen to bring six trial glasses near their measured densities. So fast a quench leaves more disorder than a real glass has, and the composition may really crystallise or unmix. VASP then calculated the cells in r²SCAN+rVV10 at one k-point, without spin. A cell counts as relaxed if no force is over 0.15 eV/Å. A learned potential proposes how the ions follow a strain or a field, and directions in which it slides are pinned. That can leave one cell's modulus a fifth too high. The moduli are Voigt's averages, an upper bound. Neighbours are counted within 0.4 Å of the sum of their covalent radii but not across four-membered rings, and their means are over the atoms. The mean bond length averages each kind of bond's median. The formation energy is from the elements' crystals and molecules, whose runs had their own cutoff and k-meshes, with no correction. The electrons' responses are plain r²SCAN's. The spectrum is of independent electrons on a finer mesh, with the empty bands raised by HSE06's shift. Tauc's line is fitted where α is 100,000 to 400,000 per cm. The index is at 1550 nm, from that spectrum alone. The index leaves out the defects' absorption, below the Tauc gap or under 0.25 eV in r²SCAN. A nearly gapless cell's index can be a fifth from the others'.", "check_against_measurements": {"summary": "Against measurements on chalcogenide films and glasses, this method's mean error, and its root-mean-square error in a change, were: density 3% low and 4% (32 cases, and 1 with no value); Young's modulus 14% low and 20% (32 cases); index 7% high and 11% (18 cases); dielectric constant κ 4% high and 24% (8 cases, and 2 with no value); Tauc gap 22% low and 29% (27 cases). Over amorphous materials of all sorts, they were 1% high and 2% for 50 bond lengths, and 1% high and 13% for 53 coordination numbers. Between like materials the Tauc gap did no better than predicting no change. There were too few cases to judge dielectric constant κ. No formation energy or thermal conductivity was compared.", "properties": {"density": {"bar": "met", "least_change_taken_as_resolved": "10%"}, "Young's modulus": {"bar": "missed, with an error in a change of 20%, against a bar of 13% and 44% for predicting no change", "least_change_taken_as_resolved": "22%"}, "refractive index": {"bar": "missed, with an error in a change of 11%, against a bar of 3.5% and 22% for predicting no change", "least_change_taken_as_resolved": "13%"}, "mean bond length": {"bar": "missed, with an error in a change of 2.7% among films, against a bar of 2% and 22% for predicting no change", "least_change_taken_as_resolved": "4%"}, "mean coordination number": {"bar": "missed, with an error in a change of 13% (15% among films), against a bar of 10% and 69% for predicting no change", "least_change_taken_as_resolved": "17%"}}, "failed": {"Tauc gap, between like materials": "an error in a change of 29%, against a bar of 9% and 24% for predicting no change"}}, "atoms_in_the_cell": {"Ge": 17, "Sb": 52, "Se": 26, "Te": 6}, "density_g_per_cm3": 5.56, "youngs_modulus_gpa": 31.34, "mean_coordination": 2.95, "mean_bond_length_angstrom": 2.71, "formation_energy_ev_per_atom": -0.007, "refractive_index": 5.051, "tauc_gap_ev": 0.422, "bulk_modulus_gpa": 23.032, "shear_modulus_gpa": 12.307, "hse06_gap_between_levels_at_gamma_ev": 0.608, "failures": ["It gave no response to a field. The electrons didn't reach self-consistency."], "structure_from_the_learned_potential": {"cubic_cell_side_angstrom": 14.424, "positions_angstrom": {"Ge": [[0.042, 4.898, 14.019], [12.106, 10.217, 13.185], [4.797, 0.756, 10.172], [1.612, 4.179, 5.092], [11.861, 0.835, 6.237], [14.176, 3.753, 6.755], [2.889, 12.376, 12.264], [3.397, 5.555, 12.439], [5.499, 3.107, 10.437], [6.883, 3.603, 12.553], [4.769, 3.208, 6.505], [4.7, 14.071, 12.374], [11.143, 9.27, 2.117], [2.156, 2.355, 12.488], [6.123, 13.893, 8.555], [3.452, 1.099, 7.033], [6.076, 3.046, 4.349]], "Sb": [[13.415, 10.648, 6.23], [12.559, 5.811, 9.643], [7.611, 7.982, 12.323], [6.411, 10.996, 4.951], [7.359, 7.062, 5.875], [7.887, 3.41, 1.029], [14.127, 7.436, 0.302], [10.967, 12.838, 5.798], [10.731, 1.102, 11.324], [10.255, 7.109, 0.771], [11.583, 7.015, 7.198], [3.261, 12.863, 1.996], [9.805, 13.836, 2.09], [7.356, 9.456, 8.625], [13.129, 1.675, 4.081], [8.698, 3.235, 3.906], [10.322, 4.115, 14.156], [1.913, 11.117, 0.027], [9.974, 11.597, 12.298], [2.732, 2.094, 3.697], [2.52, 8.044, 4.661], [10.186, 2.873, 6.742], [5.447, 9.941, 12.863], [11.66, 9.699, 8.391], [6.711, 6.084, 1.927], [14.414, 10.517, 11.897], [6.198, 7.174, 9.966], [8.792, 9.605, 5.808], [3.644, 11.079, 10.01], [6.085, 11.714, 0.583], [13.724, 1.435, 8.062], [1.492, 0.625, 1.324], [11.602, 12.943, 10.274], [2.39, 11.339, 7.263], [7.782, 9.525, 1.235], [9.612, 12.422, 8.295], [1.461, 11.898, 4.13], [11.905, 7.586, 12.879], [1.1, 8.767, 7.12], [7.306, 0.595, 1.188], [7.237, 13.501, 13.065], [3.445, 8.663, 0.005], [0.573, 13.327, 11.238], [8.955, 6.068, 3.739], [1.955, 7.754, 12.133], [3.487, 8.226, 9.729], [5.649, 0.49, 3.608], [11.618, 3.014, 9.256], [8.43, 0.591, 7.972], [12.522, 6.238, 2.495], [12.38, 1.979, 13.97], [6.46, 11.764, 10.112]], "Se": [[2.375, 4.242, 14.243], [9.368, 9.247, 10.711], [14.405, 12.449, 7.835], [13.717, 3.504, 1.359], [6.37, 3.637, 8.223], [5.631, 5.694, 13.219], [3.289, 5.066, 6.598], [12.167, 4.36, 5.522], [10.521, 13.843, 13.927], [0.374, 5.342, 8.445], [13.686, 8.972, 9.887], [2.579, 0.814, 9.232], [12.217, 8.391, 4.024], [1.011, 6.046, 3.736], [1.28, 9.571, 2.947], [9.327, 10.578, 3.124], [11.107, 1.738, 2.341], [4.123, 1.484, 13.797], [8.238, 1.09, 10.674], [14.26, 13.893, 13.633], [12.669, 10.745, 1.024], [1.664, 0.569, 5.533], [3.204, 4.004, 10.605], [13.577, 3.735, 12.149], [4.843, 4.626, 3.02], [4.84, 13.635, 6.567]], "Te": [[4.914, 9.546, 6.845], [13.814, 13.599, 2.784], [9.039, 6.144, 7.962], [9.161, 4.825, 11.707], [5.684, 8.801, 3.044], [8.295, 13.987, 4.972]]}}, "structure_relaxed_by_dft": {"cubic_cell_side_angstrom": 14.583, "positions_angstrom": {"Ge": [[14.476, 4.98, 14.167], [12.09, 10.358, 13.306], [4.894, 0.862, 10.352], [1.649, 4.286, 5.097], [12.105, 0.987, 6.429], [14.405, 3.874, 6.788], [2.841, 12.651, 12.269], [3.295, 5.478, 12.512], [5.449, 3.304, 10.411], [6.729, 3.564, 12.615], [4.944, 3.158, 6.423], [4.691, 14.328, 12.565], [11.265, 9.536, 2.115], [1.9, 2.063, 12.588], [6.29, 14.041, 8.851], [3.675, 1.117, 7.101], [6.151, 3.045, 4.152]], "Sb": [[13.689, 10.674, 6.38], [12.59, 5.894, 9.506], [7.712, 7.713, 12.471], [6.455, 11.091, 5.132], [7.362, 7.099, 5.709], [7.779, 3.279, 0.983], [14.27, 7.543, 0.288], [11.508, 13.077, 5.935], [11.125, 0.545, 11.55], [10.345, 7.342, 0.732], [11.546, 7.066, 7.076], [3.244, 13.364, 1.539], [10.207, 13.655, 3.24], [7.448, 9.481, 8.89], [13.329, 1.823, 4.237], [8.811, 3.299, 3.765], [10.169, 4.282, 14.335], [1.848, 11.394, 14.438], [9.905, 11.536, 12.262], [2.727, 2.176, 3.743], [2.645, 8.109, 4.796], [10.369, 3.016, 6.738], [5.601, 9.925, 13.082], [11.888, 9.695, 8.48], [6.903, 6.107, 1.773], [14.426, 10.782, 12.044], [6.201, 7.171, 10.1], [8.803, 9.605, 6.009], [3.663, 11.135, 10.18], [5.94, 11.744, 0.73], [13.864, 1.746, 8.306], [0.999, 0.649, 1.755], [11.564, 12.509, 10.053], [2.52, 11.561, 7.41], [7.798, 9.674, 1.353], [9.561, 12.686, 8.013], [2.275, 12.033, 4.011], [12.075, 7.704, 13.029], [1.304, 8.947, 7.253], [7.937, 0.324, 1.293], [7.142, 13.558, 13.476], [3.417, 8.914, 14.564], [0.488, 13.527, 11.21], [9.085, 6.133, 3.662], [1.954, 7.79, 12.328], [3.529, 8.246, 9.95], [5.867, 0.407, 3.285], [11.59, 3.149, 9.353], [8.584, 0.759, 8.396], [12.574, 6.416, 2.443], [12.29, 2.238, 13.937], [6.473, 11.78, 10.411]], "Se": [[2.156, 4.116, 14.262], [9.426, 8.981, 10.836], [0.056, 12.529, 7.969], [13.523, 3.696, 1.33], [6.477, 3.657, 8.213], [5.47, 5.593, 13.444], [3.407, 5.0, 6.6], [12.382, 4.387, 5.437], [10.812, 13.731, 13.692], [0.319, 5.571, 8.398], [13.813, 9.067, 10.095], [2.729, 0.793, 9.281], [12.551, 8.652, 3.893], [0.888, 6.294, 4.01], [1.58, 9.757, 3.021], [9.399, 10.616, 3.358], [11.425, 1.395, 2.589], [3.903, 1.478, 14.002], [8.6, 0.992, 11.007], [0.154, 0.296, 13.509], [12.582, 11.166, 0.948], [1.85, 0.642, 5.651], [3.273, 4.405, 10.392], [13.467, 3.96, 12.255], [5.012, 4.923, 3.109], [5.154, 13.848, 6.751]], "Te": [[4.998, 9.556, 7.03], [14.337, 13.306, 3.464], [9.045, 6.185, 7.915], [9.022, 4.837, 11.811], [5.872, 8.861, 3.242], [8.113, 14.325, 5.026]]}}, "run_times": ["melt and quench on a learned NEP in LAMMPS, and an anneal on PET-MAD-S 1.6, 6 runs (99 to 101 atoms): 1,233 to 1,416 s each on 4 vCPUs (AMD EPYC).", "r²SCAN+rVV10 relaxation in VASP, 6 runs (99 to 101 atoms): 552 to 1,333 s each on 16 vCPUs (AMD EPYC, Intel Xeon).", "a step, with no result, 4 runs: 94 to 6,841 s each on 16 vCPUs (AMD EPYC, Intel Xeon).", "r²SCAN+rVV10 elastic constants in VASP, 6 runs (99 to 101 atoms): 1,160 to 2,805 s each on 16 vCPUs (AMD EPYC, Intel Xeon).", "HSE06 levels in VASP, 4 runs (99 to 101 atoms): 153 to 197 s each on 16 vCPUs (AMD EPYC, Intel Xeon).", "r²SCAN optical spectrum in VASP, 4 runs (99 to 101 atoms): 398 to 547 s each on 16 vCPUs (AMD EPYC, Intel Xeon)."]}